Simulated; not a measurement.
{"step": "TiCpCl2* + AlH3Cl* → TiHCpCl2* + AlH2Cl*", "abbreviations": {"Cp": "cyclopentadienyl, C5H5"}, "face": "Al₃Ti(110)", "about": "Part of a network of reactions for the thermal atomic layer deposition of Al3Ti on itself. The slab was cut from the crystal at rev-vdW-DF2's lattice (a = 3.833, c = 8.610 Å), and is 8.1 Å thick, with its lowest 57% of atoms held and Al outermost. In rev-vdW-DF2 it had the lowest surface energy of 23 endings of 9 low-index faces that aren't polar, each in its smallest cell, at chemical potentials midway between those of the film's equilibria with its two neighbouring solids. In rev-vdW-DF2's tests of this slab with Cl, CO and an adatom, a finer k-mesh than the energies' moved an energy of adsorption by up to 0.03 eV (1.9%), a wider cell (where the site was the same) by 0.007 eV (0.5%), and more held layers by 0.07 eV (4.5%), where the percentages are of those energies' mean size.", "method": "Plane-wave PAW DFT in our DFT code. rev-vdW-DF2 made the structures and vibrations, from starts that learned potentials proposed, and r²SCAN+rVV10, optB88-vdW and RPBE are single points on those structures. optB88-vdW is close kin to rev-vdW-DF2, so their agreement shows little, and RPBE has no dispersion, so it binds large fragments too weakly. A star marks what is adsorbed. Each fragment is alone in its cell on a clean face, where a film that grows is crowded and rough. Energies are electronic, with no zero-point energy unless they say so. The slab is Al88Ti24, with its lowest 64 atoms held, in a cell of 1.87 nm² by 25 Å, with a dipole correction. Its k-mesh is 2×2 shifted for structures and 2×2 shifted for energies, which are extrapolated from a Gaussian smearing of 0.2 eV. Each energy had a search for lower electronic states. rev-vdW-DF2's also tested for a magnet, and the other methods have spin only where it found one. Wavenumbers are with the slab held still, so by the reduced mass the stretch of a bond to one of its atoms is too low, by up to about half where that atom is much the lighter. Reactants and products are each at their lowest found, and apart, from runs that aren't among those timed here. Atoms count as bonded within 1.22 times the sum of their covalent radii plus 0.1 Å, and hollows of different stacking aren't told apart.", "search": "The learned potential PET-MAD began 18 scans and 40 guesses with the bonds half made, and refined the lowest, which it also tried at 24 other places. Another learned potential climbed from 32 copies of the lowest tops. DFT tried 2 of the lowest paths, and a lower one may exist. Moves between sites and conformers are taken to be faster than the step. One calculator jumped between all these structures, which is the likely cause of any warning on its trajectory's energy.", "known_errors": ["Against 15 barriers of small molecules on Ru, Rh, Ir and NiAl, derived from measurements (three are those of functionals that match molecular beams, one of them RPBE), the mean absolute error was 0.41 eV (46% of the mean size) in rev-vdW-DF2, 0.50 (55%) in r²SCAN+rVV10, 0.35 (39%) in optB88-vdW and 0.16 (18%) in RPBE. On average rev-vdW-DF2 put the 7 from the gas 0.56 eV (77%) too low, the 5 splittings on the surface 0.29 eV (31%) too low and the 3 recombinations 0.28 eV (22%) too high. In rev-vdW-DF2, 29 differences between them of over 0.2 eV (0.87 on average) were 58% off, and 86% had the right sign. So rev-vdW-DF2 missed our pass mark (0.2 eV and 25%, with differences under 50% off and 85% right in sign). RPBE met it. Trends between faces are barely tested. No measured case had a halogen, a precursor or a large ligand, or was on Mo or a silicide.", "In all 26 whole reactions that were checked against tabulated enthalpies (of metal halides, carbonyls and RuO₄), all four methods put the way from the gaseous precursor to the film too far uphill, by a mean 1.6 to 1.9 eV a molecule (47% to 57% of the mean size). Their spread doesn't show this error, and how it's shared among the steps is unknown.", "A random 162 steps were searched again on PET-MAD alone, about three times as hard and from another seed. In rev-vdW-DF2 its top was over 0.1 eV lower (about 14% of a typical barrier) in 24, and that much higher in 11. Only 10 of the lower ones were converged saddles that lead to the products, and those were at most 0.5 eV lower.", "As a test of the program alone, VASP made r²SCAN+rVV10 single points on the same structures for 1099 steps of smaller fragments without spin. Its barriers differed from our DFT code's by a mean 0.004 eV (0.6% of their mean size), and by at most 0.03."], "outcome": "On the lowest proposed path DFT couldn't converge this step's saddle, so the barrier is only an estimate, which may be too high or too low. The top is no stationary point: DFT relaxed it with its reacting coordinates held where PET-MAD's path was highest, and with springs on any other bond within the adsorbate that was about to part. ", "reaction_energy_eV": {"rev-vdW-DF2": -0.21, "r²SCAN+rVV10": -0.19, "optB88-vdW": -0.21, "RPBE": -0.2, "range": "0.02 eV, 10% of their mean size (0.02 eV without RPBE)", "signs": "agree"}, "in_rev-vdW-DF2": {"apart": {"TiCpCl2*": "Ti to 4 Al and 1 Ti; Cl to 1 Al (×2)", "AlH3Cl*": "Al to 2 Al and 1 Ti; H to 1 Al (×2); H to 1 Al and 1 Ti", "AlH2Cl*": "Al to 2 Al and 1 Ti; H to 1 Al (×2)", "TiHCpCl2*": "Ti to 4 Al and 1 Ti; Cl to 1 Al (×2); H to 1 Ti"}, "at_the_top": {"bonds_to_the_slab_Å": {"Ti1–Al(s)": [2.89, 3.1, 3.11, 3.29], "Ti1–Ti(s)": [3.09], "Cl12–Al(s)": [2.34], "Cl13–Al(s)": [2.3], "Al14–Ti(s)": [2.64], "Al14–Al(s)": [2.68, 2.74], "H16–Al(s)": [1.71], "H17–Al(s)": [1.81], "H18–Ti(s)": [1.86], "H18–Al(s)": [1.92]}, "own_bonds_Å": {"Ti1–C2": 2.37, "Ti1–C4": 2.35, "C2–C4": 1.42, "Ti1–C6": 2.41, "C4–C6": 1.43, "Ti1–C8": 2.45, "C6–C8": 1.42, "Ti1–C10": 2.4, "C2–C10": 1.42, "C8–C10": 1.41, "Ti1–Cl12": 2.5, "Ti1–Cl13": 2.57, "Al14–Cl15": 2.15, "Al14–H17": 1.75, "Al14–H18": 1.89}, "bader_charge_e": -2.37, "bader_charges_e": {"Ti1": 1.39, "C2": -0.13, "C4": -0.18, "C6": -0.2, "C8": -0.1, "C10": -0.12, "Cl12": -0.78, "Cl13": -0.8, "Al14": 1.46, "Cl15": -0.81}, "work_function_eV": {"clean": 4.31, "with_it": 4.33}, "d_band_centre_of_the_bonded_atoms_when_clean_eV": 1.23, "largest_move_of_a_slab_atom_Å": 0.16, "wavenumbers_cm-1": "532i 45 50 56 61 69 89 104 132 140 145 162 171 185 206 235 240 252 292 305 349 424 470 557 578 586 699 771 791 806 816 825 832 896 916 1000 1008 1050 1060 1105 1122 1212 1249 1284 1356 1362 1423 1426 1463 3091 3103 3140 3156 3171", "structure_Å": "Ti1 0.00 0.00 1.83; C2 0.83 -1.45 3.51; H3 0.42 -2.45 3.62; C4 1.91 -1.09 2.66; H5 2.48 -1.76 2.02; C6 2.16 0.31 2.86; H7 3.01 0.87 2.47; C8 1.23 0.79 3.81; H9 1.15 1.81 4.16; C10 0.39 -0.29 4.19; H11 -0.45 -0.23 4.88; Cl12 -2.40 -0.34 2.44; Cl13 -0.66 2.44 2.26; Al14 -1.07 -4.38 1.32; Cl15 -0.06 -4.92 3.15; H16 -0.58 -2.19 1.66; H17 -2.68 -4.95 1.72; H18 -0.17 -5.69 0.30; Ti(s) -0.12 0.26 -1.24; Al(s) -2.54 -0.48 0.12; Al(s) 2.25 1.10 0.00; Al(s) 0.09 2.80 0.11; Al(s) -0.32 -2.19 -0.02; Ti(s) -0.64 -4.77 -1.25; Al(s) -3.20 -5.61 0.11; Al(s) -1.05 -7.36 -0.07"}}, "notes": ["Whatever has over nine atoms other than H is in a wider cell than the rest. Each energy is taken against its own cell's clean slab."], "doubts": ["Some of these results are doubtful; see the notes after them."], "notes_on_the_results": {"doubts": ["TiCpCl2* has a moment in r²SCAN+rVV10 that differs from rev-vdW-DF2's by over 2 μB, so that energy may include the slab's own magnetism.", "TiHCpCl2* has a moment in r²SCAN+rVV10 that differs from rev-vdW-DF2's by over 2 μB, so that energy may include the slab's own magnetism."]}, "run_times": ["a search for a fragment's poses with the learned potential PET-MAD (125 atoms): 959 s on 16 vCPUs (AMD EPYC).", "a search for a step's saddles with the learned potential PET-MAD (130 atoms): 1,404 s on 16 vCPUs (AMD EPYC).", "rev-vdW-DF2 search for a saddle and its ends in our DFT code, with the learned potential PET-MAD choosing the steps, 2 runs (130 atoms): 904 to 1,233 s each on 16 vCPUs (AMD EPYC).", "rev-vdW-DF2 relaxation of a slab in our DFT code (112 atoms): 39 s on 16 vCPUs (AMD EPYC).", "rev-vdW-DF2 single point on a slab in our DFT code, with a search for lower electronic states, 3 runs (112 to 130 atoms): 31 to 257 s each on 16 vCPUs (AMD EPYC).", "r²SCAN+rVV10 single point on a slab in our DFT code, with a search for lower electronic states, 2 runs (112 to 130 atoms): 246 to 267 s each on 16 vCPUs (Intel Xeon).", "optB88-vdW single point on a slab in our DFT code, with a search for lower electronic states, 2 runs (112 to 130 atoms): 34 to 37 s each on 16 vCPUs (AMD EPYC).", "RPBE single point on a slab in our DFT code, with a search for lower electronic states, 2 runs (112 to 130 atoms): 22 to 29 s each on 16 vCPUs (AMD EPYC).", "searches for saddles and their ends with a learned potential, and not DFT (130 atoms): 27 s on one shared H100.", "rev-vdW-DF2 force constants of an adsorbate by finite differences in our DFT code, 3 runs (130 atoms): 705 to 867 s each on 16 vCPUs (AMD EPYC)."]}